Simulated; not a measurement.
{"film": "amorphous In–Ga–Zn oxide (In:Ga:Zn = 1:2:1)", "defect": "an oxygen vacancy", "method": "Plane-wave PAW DFT in VASP 6.6.1, with the potentials In_d, Ga_d_GW, Zn, O and H, at 450 eV, in a periodic amorphous cell of about 72 metal atoms, made self-consistent at the one k-point (¼, ¼, ¼). Each run begins with a rough one in PBEsol, which in a charged cell gives a BRMIX warning, as it starts from neutral atoms. Every run is a single point at a structure that r²SCAN relaxed in our DFT code, in a cell that a learned potential had quenched. A defect's structure is a minimum from a search about one site. It needn't be the lowest there, nor its charge the stable one. The cell has one defect for about 100 O, and a uniform background cancels any charge. Its O are matched to the perfect film's by the least movement, which also names any vacant site, and a distance from the defect is from the nearest of that site and its H. r²SCAN and LAK are meta-GGAs, and HSE06 is a screened hybrid. A quadrupole coupling, as NMR sees it, is C_Q = eQV_zz/h, where V_zz is the largest principal value in size of the electric field gradient at the nucleus, with the atoms at rest and no spin. η is that tensor's asymmetry, from 0 to 1, and near 1 the sign of C_Q means little. Q is 2.85783 for ²H, −25.58 for ¹⁷O, 772 for ¹¹⁵In, 107 for ⁷¹Ga and 122 for ⁶⁷Zn, in mb (Pyykkö, Mol. Phys. 116, 1328, 2018), the last good to 8%. The cores are frozen, so their polarisation is left out. The atoms described are any H, any hydroxyl's O, the nearest metal to any H on metal and, where electrons are trapped, the nearby metal or pair of metals whose spheres gain most s electrons in r²SCAN. Beside an H, those must also match the metals that hold the electrons in our DFT code. If that leaves no O or no metal, the most changed one is added, which is that within 4 Å whose 1s level the defect moves most, up or down. In, Ga and Zn count as bonded to O within 2.65, 2.35 and 2.5 Å, and to H within 2.45, 2.2 and 2.25, and H to O within 1.3.", "film's_making": "The film is modelled by 8 cubic, periodic and stoichiometric cells of 171 atoms, with no surface and no hydrogen of their own. A learned potential cooled each from a melt, at 10 K/ps from 1,900 to 700 K, at no pressure. r²SCAN relaxed the cells to zero pressure, though a cube keeps a shear stress of about 1 GPa, and aged them: it put a vacancy (neutral, and +2) or a proton at each O, or a hydride beside each metal atom, relaxed, undid that and relaxed again, and kept any form that was over 0.04 eV lower with no O–O or metal–metal bond. A wider search can still find lower ones. A sputtered or ALD film isn't made so, and its structure may differ.", "known_errors": "Against PySCF's r²SCAN with all electrons in 11 small molecules, the gradients at In, Ga and Zn were on average 10 to 12% too small with the usual potentials, and 2 to 4% with semicore ones, which free the next s and p shells. With either they were about 4% too small at O, and 3% too large at H. In four cells of amorphous InGaZnO₄, semicore potentials raised In's by 10%, Ga's by 9% and Zn's by 4%. No value here is corrected for that. In five defects' cells with the usual potentials, a cutoff of 600 eV or four k-points moved an element's in r²SCAN by under 1% on average. No larger cell was tried, and no second code has repeated a film.", "lab_check": "Against seven measured couplings of Zn, Ga and O in crystalline oxides and hydroxides, r²SCAN's median miss was 20%, which misses our bar of 15%, LAK's 20% and HSE06's 18%. r²SCAN's were 20 to 26% too small at three Ga, 43% at the one Zn, and up to 17% too large at three O. With semicore potentials, which we tried afterwards, its median miss was 18%. We found none at In or H, or in a film.", "series": "Quadrupole couplings: oxygen vacancies in amorphous In–Ga–Zn oxide (In:Ga:Zn = 1:2:1)", "cell": {"name": "cell 8, site 164", "atoms_with_no_defect": "In18 Ga36 Zn18 O99", "side_Å": 12.93, "film's_density_g/cm³": 5.66}, "charge": "+2", "metals_about_the_vacant_site_in_the_perfect_film": "Ga2Zn", "atoms_within_4_Å_of_the_defect_or_described_below,_by_their_numbers_in_this_cell,_xyz_in_Å": "the vacant site: 0.00 0.00 0.00; Ga 19: 0.35 -0.22 -1.89; O 115: -1.37 -0.71 -1.41; Zn 54: 1.15 0.06 2.02; O 95: -1.70 0.97 1.31; Ga 29: -2.59 0.10 -0.10; O 163: 2.20 -0.07 -1.46; O 100: 1.61 -1.66 1.30; O 169: -0.04 1.43 -2.67; O 129: 2.48 1.30 1.46; O 116: -0.26 -0.53 3.13; O 107: 1.28 2.92 -0.16; Zn 67: -1.36 2.43 -1.66; Zn 64: 2.67 1.73 -0.66; Zn 59: 2.97 -1.42 -0.11; Zn 63: -1.38 2.93 1.41; O 164: 0.85 -1.55 -3.06; O 118: -2.99 1.57 -1.12; Ga 26: -1.80 0.50 3.14; O 166: 0.15 2.65 2.72; O 109: 0.23 -3.76 -0.67; Ga 33: 1.69 3.06 1.72; Ga 27: -2.18 -0.96 -3.17", "about_this_form": ["A wider search in r²SCAN has since found a lower form at this site and charge."], "nuclei": [{"nucleus": "¹⁷O of atom 115", "is": "the most changed O within 4 Å", "neighbours_(and_how_many_O_each_metal_has)": "Ga at 1.85 Å (4 O), Ga at 1.95 Å (4 O), Ga at 1.97 Å (4 O)", "from_the_defect_Å": 2.09, "in_the_perfect_film": "Ga at 1.82 Å (4 O), Ga at 1.95 Å (5 O), Ga at 1.98 Å (5 O)", "moved_from_there_Å": 0.62, "in_the_perfect_film_in_r²SCAN": {"C_Q_MHz": -2.75, "η": 0.87}, "C_Q_MHz": {"r²SCAN": 6.32, "LAK": 6.03, "HSE06": 6.45}, "η": {"r²SCAN": 0.08, "LAK": 0.11, "HSE06": 0.06}}, {"nucleus": "⁷¹Ga of atom 19", "is": "the most changed metal within 4 Å", "neighbours": "O at 1.84, 1.85, 1.87 and 1.90 Å; nearest metal Ga at 2.80 Å", "from_the_defect_Å": 1.93, "in_the_perfect_film": "O at 1.88, 1.88, 1.88, 1.95 and 2.02 Å; nearest metal Ga at 2.80 Å", "moved_from_there_Å": 0.16, "in_the_perfect_film_in_r²SCAN": {"C_Q_MHz": -15.0, "η": 0.75}, "C_Q_MHz": {"r²SCAN": 25.4, "LAK": 25.3, "HSE06": 26.3}, "η": {"r²SCAN": 0.48, "LAK": 0.48, "HSE06": 0.49}}], "other_atoms_within_4_Å": {"columns": "the atom (and its neighbours), its distance from the defect in Å, C_Q in MHz in the perfect film in r²SCAN, the same here in r²SCAN, LAK and HSE06, and η here in r²SCAN", "rows": ["Zn 54 (3 O, was 4 O) 2.33 15.4 51.8 52.6 52.3 0.36", "O 95 (Ga2Zn, was InGa2Zn) 2.36 2.26 5.12 4.77 5.31 0.84", "Ga 29 (4 O, was 5 O) 2.60 -20.5 20.9 21.0 21.8 0.94", "O 163 (Ga2Zn2) 2.64 -2.31 2.47 2.43 2.55 0.66", "O 100 (GaZn2, was Ga2Zn2) 2.65 2.82 -4.41 -4.18 -4.54 0.98", "O 169 (Ga2Zn) 3.03 5.55 6.11 5.76 6.28 0.08", "O 129 (GaZn3) 3.15 1.80 -2.69 -2.64 -2.69 0.91", "O 116 (Ga2Zn) 3.19 5.27 5.72 5.34 5.87 0.05", "O 107 (InGaZn, was InGaZn2) 3.19 2.45 3.34 3.10 3.55 0.29", "Zn 67 (3 O, was 4 O) 3.24 40.3 52.8 53.7 53.0 0.14", "Zn 64 (4 O) 3.25 -20.8 27.9 28.5 -29.2 1.00", "Zn 59 (4 O) 3.30 32.3 -8.4 -8.5 -8.5 0.51", "Zn 63 (4 O) 3.53 -21.7 23.4 24.0 23.7 0.83", "O 164 (InGa2Zn) 3.53 3.67 3.66 3.49 3.84 0.30", "O 118 (Ga2Zn) 3.56 5.55 5.29 4.96 5.44 0.06", "Ga 26 (4 O) 3.65 23.1 35.4 35.3 36.1 0.41", "O 166 (Ga2Zn) 3.80 4.90 4.58 4.31 4.76 0.72", "O 109 (InGa2) 3.83 4.55 5.00 4.72 5.12 0.54", "Ga 33 (5 O) 3.89 10.1 11.7 11.7 12.1 0.73", "Ga 27 (4 O) 3.96 20.6 -19.7 -19.8 -20.3 0.69"]}, "run_times": ["r²SCAN ground state, with core levels and field gradients, in VASP, 2 runs (170 to 171 atoms): 720 to 934 s each on 16 vCPUs (AMD EPYC, Intel Xeon).", "LAK ground state, with core levels and field gradients, in VASP (170 atoms): 1,080 s on 16 vCPUs (AMD EPYC).", "HSE06 ground state, with core levels and field gradients, in VASP (170 atoms): 3,664 s on 16 vCPUs (Intel Xeon)."]}